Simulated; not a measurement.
{"formula": "ScPu2Cl6", "space_group": "C2/m", "property": "one free layer's structure and bands, and the energy to peel it off the crystal", "method": {"name": "r²SCAN+rVV10", "program": "dft", "known_error": "Layers with moments or a Hubbard U are all but untested against measurement, and in our tests of r²SCAN+rVV10 on others its exfoliation energies lay within the wide scatter of measurements for three crystals and 35% under the one measurement for a fourth, and of gapless layers only graphene has been compared, whose work function it put 0.3 eV too low."}, "notes": ["The layer's values leave out spin–orbit coupling.", "The free layer keeps the order of spins that it has within the crystal, and no other was tried.", "Without a Hubbard U, r²SCAN can turn an insulating oxide or halide with moments into a metal, so the real layer may have a gap.", "With f moments and little or no gap, the free layer can settle with other f orbitals filled than the crystal has, which isn't checked directly, and which probably made an exfoliation energy about 75% too large in one test.", "The shortest contact between the crystal's layers is Cl–Cl.", "The layer was relaxed with about 14 Å of vacuum between its images, keeping its symmetry, and wasn't tested for distortions or unstable vibrations. Its cell is converged to about 0.3% by its stress, with any steps made between relaxations in fixed cells.", "The space group and the ground state are the bulk crystal's, as are the sizes of the errors in the later notes, though their warnings about the method hold for the layer too.", "The remaining notes are on the crystal's structure and ground state.", "A partly filled 5f shell has several states in r²SCAN, and a calculation can end in one that is up to 0.1 eV per atom above the lowest, with another gap and another ranking of the magnetic orders. In our tests, r²SCAN's volumes for metals with moments on plutonium ran from 6% too small to 10% too large.", "The ground state's moments on plutonium are the spins alone, without the orbital moments that spin–orbit coupling brings. The real moments on plutonium, and their order, may be quite different, and in many such metals they vanish.", "DFT can miss strong correlation in the 5f bands of plutonium, so the real states at the Fermi level may be quite different.", "Without a U, r²SCAN+rVV10 can turn an insulating oxide or halide with moments into a metal.", "r²SCAN+rVV10 can give a metal moments that are too large, or that the real one lacks, and can choose the wrong order."], "caution": "Some of these results are doubtful; see the notes after them.", "values": {"exfoliation_energy_meV_per_Å2": 12.2, "exfoliation_energy_meV_per_atom": 50, "exfoliation_energy_from_a_better_stacking_meV_per_Å2": 13.5, "layer_band_gap_eV": 0.0, "layer_states_at_fermi_level_per_eV_per_atom": 0.53, "layer_gap_of_one_spin_eV": 4.73, "layer_work_function_eV": 4.04, "layer_magnetic_order": "ferromagnetic", "layer_net_moment_μB_per_formula_unit": 13.0, "layer_thickness_between_outermost_nuclei_Å": 4.04, "layer_strain_when_freed_percent": 0.0, "layer_spacing_in_the_crystal_Å": 6.34, "shortest_contact_between_layers_Å": 3.56}, "structure": {"free_layer": {"layer_group_in_its_standard_setting": "c2/m11", "cell": {"a": 3.606, "b": 10.379, "gamma": 100.0}, "columns": ["element", "x", "y", "height_Å", "moment_within_its_sphere_μB"], "atoms": [["Sc", 0.0, 0.0, 0.0, 0.39], ["Pu", 0.6778, 0.3555, -0.266, 5.23], ["Pu", 0.3222, 0.6445, 0.266, 5.23], ["Cl", 0.2387, 0.4774, -2.022, 0.0], ["Cl", 0.5498, 0.0995, -1.52, 0.01], ["Cl", 0.8977, 0.7955, -1.403, 0.0], ["Cl", 0.1023, 0.2045, 1.403, 0.0], ["Cl", 0.4502, 0.9005, 1.52, 0.01], ["Cl", 0.7613, 0.5226, 2.022, 0.0]], "relaxed_in": "r²SCAN+rVV10"}, "bulk_crystal": {"cell": {"a": 14.565, "b": 3.606, "c": 9.178, "beta": 104.2}, "sites": [["Sc", "2a", 0, 0, 0], ["Pu", "4i", 0.3064, 0, 0.6618], ["Cl", "4i", 0.0339, 0, 0.2814], ["Cl", "4i", 0.3446, 0, 0.3724], ["Cl", "4i", 0.3718, 0, 0.9874]], "relaxed_in": "r²SCAN+rVV10", "starting_structure": "a calculated one from the Alexandria database"}}, "ground_state": {"method": "r²SCAN+rVV10", "program": "dft", "energy_above_hull_meV_per_atom": 100, "magnetic_order": "ferromagnetic", "kind_of_order_is_decided_in_this_method": false}, "notes_on_the_results": {"notes": ["By an estimate from runs of rigid layers, the crystal would gain 1.3 meV/Å² by sliding its layers to another stacking.", "The layer is a half-metal, whose Fermi level lies in the gap of one spin.", "The remaining notes are on the crystal's structure and ground state.", "The crystal's relaxation moved far from the starting structure.", "The magnetic order is undecided, since the lowest states are too close to rank with confidence."]}, "run_times": {"this_property": ["r²SCAN+rVV10 single point, 12 runs (9 atoms, spin-polarised): from 2.3 min (90 k-points, cell with vacuum) to 13 min (990 k-points) on 16 vCPUs (Intel Xeon), summing to 65 min.", "r²SCAN+rVV10 relaxation in a fixed cell, 3 runs (9 atoms, 90 k-points, spin-polarised, cell with vacuum): from 1.7 min (4 steps) to 21 min (7 steps) on 16 vCPUs, summing to 26 min.", "r²SCAN+rVV10 single point with band energies, 2 runs (9 atoms, 90 k-points, spin-polarised, cell with vacuum): 1.9 min (bands at 20 k-points) and 7.4 min (bands at 96 k-points) on 16 vCPUs (Intel Xeon).", "Together these used 27 vCPU-hours."]}}